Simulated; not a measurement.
{"formula": "Y2Si2O7", "space_group": "C2/m", "property": "point defect", "of": {"defect": "interstitial H"}, "method": {"name": "HSE06 supercell at one k-point, with the atoms held where r²SCAN left them after a search in PBEsol, and corrected for its size", "program": "VASP 6.6.1, with our DFT code for the band gap and the permittivities, and pydefect 0.10.1 for the correction", "known_error": "Hydrogen's levels were 0.09 eV from measured ones on average in eight semiconductors, though in wide gaps it came out deep where a shallow state is also seen."}, "notes": ["Charges from +1 to −1 were calculated, in a supercell of 66 atoms whose images lie 9.5 Å apart. There, at one mean-value k-point, away from Γ, VASP relaxed eleven defect structures with PBEsol, and then, with r²SCAN, the best at each charge that the defect held. A relaxation stops, often at its first step in the second functional, once it is predicted to gain under 4 meV more in the first or 8 meV in the second, and that gain is counted. One that runs out of steps may have up to 50 meV left. The size correction (after Kumagai and Oba) uses a static permittivity of 8.1 to 9.4 by axis.", "Only its likeliest places were calculated, so a lower one may have been missed. Only the nearest neighbours are listed, so longer bonds may be left out.", "The remaining notes are on the crystal's structure and ground state.", "The gap in r²SCAN is typically 20 to 30% too narrow, by our tests."], "caution": "Some of these results are doubtful; see the notes after them.", "values": {"host_band_gap_eV": 6.59, "stable_charges": [1, -1], "transition_levels": [{"charges": "+1/-1", "above_valence_band_eV": 4.32, "below_conduction_band_eV": 2.28}]}, "structure": {"cell": {"a": 6.884, "b": 8.992, "c": 4.732, "beta": 101.8}, "sites": [["Y", "4g", 0, 0.3065, 0], ["Si", "4i", 0.2179, 0, 0.4128], ["O", "2c", 0, 0, 0.5], ["O", "4i", 0.3798, 0, 0.7144], ["O", "8j", 0.2357, 0.1489, 0.2224]], "relaxed_in": "r²SCAN", "starting_structure": "a measured one from the Crystallography Open Database"}, "ground_state": {"method": "r²SCAN", "program": "our DFT code", "energy_above_hull_meV_per_atom": 0, "magnetic_order": "none"}, "notes_on_the_results": {"notes": ["VASP then ran HSE06 on three of the defect's structures and on the perfect cell, with the atoms held. Those are the states that were stable in r²SCAN or might become so, and the hybrid hasn't tested any other charge. The valence-band top is the perfect cell's highest level, moved by r²SCAN's step from its k-point to the true top, and the gap of 6.6 eV is HSE06's by our DFT code.", "As the Fermi level rises through the gap, the defect's charge goes from +1 to −1. (+1/−1) lies 4.32 eV above the valence-band top and 2.28 eV below the conduction-band bottom. It takes more than one electron at once (negative U), and there the charge 0 lies 1.15 eV higher.", "Counting from the valence-band top, the study from r²SCAN's energies, in the same gap, has (+1/−1) at 4.22 eV.", "At a charge of +1, it has 1 O at 1.07 Å. At a charge of −1, it has 2 Y at 2.18 Å and 5 O at 2.50 to 2.57 Å.", "HSE06 often makes so wide a gap too narrow, by a few tenths of an eV or, in the widest, by over 2 eV, so levels may lie further from one edge or both than is given, and one just inside the true gap may be missed."]}, "run_times": {"this_property": ["Our DFT code, r²SCAN single point (11 atoms, 75 k-points): 4 s on 4 vCPUs (AMD EPYC).", "Our DFT code, HSE06 single point with band energies (11 atoms, 36 k-points, bands at 2 k-points): 18 s on 16 vCPUs (AMD EPYC).", "Our DFT code, r²SCAN single point with band energies (11 atoms, 150 k-points, bands at 4 k-points): 4 s on 4 vCPUs (AMD EPYC).", "Our DFT code, r²SCAN DFPT Γ-point phonons, permittivity and Born charges with their ground state (11 atoms, 75 k-points, 75-point k-mesh for the density and further k-points of its own for the field's response): 20 s on 16 vCPUs (AMD EPYC).", "pydefect, finite-size charge corrections, 13 runs: 2 to 3 s each on 4 vCPUs (AMD EPYC), summing to 32 s.", "Its runs, timed or not, include those on the perfect crystal, and the semilocal search for the defect's structures."]}}